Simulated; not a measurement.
{"formula": "AgGaO2", "space_group": "R-3m", "property": "doping limits", "method": {"name": "r²SCAN supercells of the charged native defects, at one k-point, corrected for their size, and set against HSE06's band edges, with the energies of some that come near setting a limit from a larger supercell of 140 atoms", "program": "VASP 6.6.1, with our DFT code for the band edges and the permittivity, and pydefect 0.10.1 for the correction", "known_error": "Where two crystals' limits differed by 0.75 eV or more, the one with the lower value had reached the higher measured carrier density in 26 of 26 p-type pairs, mostly against three oxides, and 36 of 47 n-type ones, and in wide gaps the limits can be too hopeful by 0.7 eV or more."}, "notes": ["The limits are from vacancies of Ag, Ga and O; interstitial Ag, Ga and O; the antisites O on Ag, O on Ga, Ag on O, Ga on O, Ga on Ag and Ag on Ga. Net charges are in brackets, with any spin. With its electrons paired, each is taken at its usual charges, or, if it has none, at growing charges of both signs, up to one that is too great for it, and beyond 4 only as far as its ions' full charges lead. Unpaired electrons are tried where one of those states has a level for them. A listed state needn't be the defect's stable one anywhere in the gap, and at a high charge may include carriers that the host traps beside it. The supercell has 72 atoms, and its images lie 9.7 Å apart. There, at one mean-value k-point, away from Γ, VASP relaxed 77 defect structures with PBEsol, and then, with r²SCAN, each defect's best at each charge that it held. A relaxation stops, often at its first step in the second functional, once it is predicted to gain under 4 meV more in the first or 8 meV in the second, and that gain is counted. One that runs out of steps may have up to 50 meV left. The size correction (after Kumagai and Oba) uses a static permittivity of 8.3 to 11.8 by axis.", "A limit is the Fermi level at which the first of these native defects costs nothing, and says nothing of whether a dopant dissolves or is shallow.", "The remaining notes are on the crystal's structure and ground state.", "r²SCAN puts Cu's and Ag's filled d levels too high, so such a compound's gap is typically 0.8 to 1.5 eV too narrow, and can close."], "values": {"host_band_gap_eV": 2.02, "p_type_limit_above_valence_band_eV": -0.46, "n_type_limit_below_conduction_band_eV": -0.22, "growth_for_these_limits": "the one that needs the least gas"}, "structure": {"cell": {"a": 2.984, "c": 18.626}, "sites": [["Ag", "3a", 0, 0, 0], ["Ga", "3b", 0, 0, 0.5], ["O", "6c", 0, 0, 0.1128]], "relaxed_in": "r²SCAN", "starting_structure": "a calculated one from the Open Quantum Materials Database"}, "ground_state": {"method": "r²SCAN", "program": "our DFT code", "energy_above_hull_meV_per_atom": 0, "magnetic_order": "none"}, "notes_on_the_results": {"notes": ["Aligned by the mean electrostatic potential, HSE06's valence-band top lies 0.67 eV below r²SCAN's, and its conduction-band bottom 0.26 eV above r²SCAN's, whose gap is 1.09 eV with the supercell's settings. The chemical potentials are bounded by the crystal's competing phases, calculated in our DFT code with r²SCAN at 0 K, and by O₂ at 1000 K and 1 bar, with free energies from CODATA and the NIST-JANAF tables. Any lower form of its own formula is ignored.", "With r²SCAN, VASP also relaxed the defects that come within 0.2 eV of setting a limit in a larger supercell, of 140 atoms whose images lie 12.9 Å apart, and corrected them likewise. That changed their energies by +0.04 eV for the O vacancy (2+) and −0.04 eV for the Ag vacancy (−). The results include those changes, while the structures and the other defects' energies are the first cell's. The first cell alone gave a p-type limit of −0.44 eV and an n-type limit of −0.25 eV. In our tests, doubling the cell once more moved such defects' pinning levels by 0.03 eV on average, either way, and by 0.16 at most.", "p-type limit: −0.46 eV, counted from the valence-band top into the gap, and so inside the band. Only with the Fermi level there would the O vacancy (2+) cost nothing. This is with chemical potentials, counted from the elements at 0 K, of 0.00 eV for Ag, −3.80 eV for Ga and −0.95 eV for O, in equilibrium with elemental Ag and solid Ga₂O₃ from the Materials Project. By these energies the crystal can't form from O₂ at 1000 K and 1 bar (−1.10 eV for O), so the growth that needs the least of that gas is taken, whether or not it is the best. For p-type doping it is usually the worst.", "In that growth, with the Fermi level at the valence-band top, the formation energies, in the order in which the donors would pin it, are 0.92 eV for the O vacancy (2+), 1.67 eV for Ga on Ag (2+), 2.79 eV for Ag on O (3+), 3.09 eV for interstitial Ga (3+), 3.15 eV for Ag on O (2+, spin 1/2), 4.72 eV for Ga on O (3+), 3.43 eV for interstitial Ga (2+, spin 1/2), 1.87 eV for the O vacancy (+, spin 1/2), 2.23 eV for interstitial Ag (+), 2.56 eV for Ga on Ag (+, spin 1/2), 5.54 eV for Ga on O (2+, spin 1/2), 3.89 eV for Ag on O (+), 4.35 eV for interstitial Ga (+), 7.53 eV for Ga on O (+) and 8.01 eV for O on Ga (+). Around the O vacancy (2+), its 3 nearest Ga (at first 1.99 Å away) move about 0.2 Å outwards, and its nearest Ag (at first 2.10 Å away) moves about 0.05 Å inwards.", "n-type limit: −0.22 eV, counted from the conduction-band bottom into the gap, and so inside the band. Only with the Fermi level there would the Ag vacancy (−) cost nothing. By HSE06's edges that is too near the edge to tell whether n-type doping is hindered. This is in the same growth.", "In that growth, with the Fermi level at the conduction-band bottom, the formation energies, in the order in which the acceptors would pin it, are 0.22 eV for the Ag vacancy (−), 1.74 eV for the Ga vacancy (3−), 1.84 eV for Ag on Ga (2−), 1.50 eV for Ag on Ga (−, spin 1/2), 3.00 eV for the Ga vacancy (2−, spin 1/2), 3.10 eV for O on Ag (2−, spin 1/2), 3.12 eV for interstitial O (2−), 4.72 eV for O on Ag (3−), 4.82 eV for O on Ga (3−), 2.41 eV for O on Ag (−), 4.95 eV for O on Ga (2−, spin 1/2), 3.02 eV for interstitial O (−, spin 1/2), 13.53 eV for Ga on O (3−), 5.54 eV for O on Ga (−), 12.21 eV for Ga on O (2−, spin 1/2), 7.29 eV for Ag on O (−) and 10.82 eV for Ga on O (−). Where a defect costs more at a greater charge, by these energies it never takes that charge with the Fermi level in the gap. Around the Ag vacancy (−), its 2 nearest O (at first 2.10 Å away) move by under 0.05 Å on average.", "O on Ag (+), O on Ag (3+), O on Ag (2+), O on Ga (3+), O on Ga (2+), Ga on O (5+) and Ga on O (4+) are left out, since each doesn't hold that charge here, and takes electrons from the valence band or from distant atoms. O on Ga (5−), O on Ga (4−), Ag on O (3−) and Ag on O (2−) are left out, since each doesn't hold that charge here, and gives electrons to the conduction band or to distant atoms. Whether a defect holds a charge was tested only in PBEsol or r²SCAN, so a state that is left out might be held with the Fermi level between r²SCAN's band edge and HSE06's. Both limits lie beyond r²SCAN's own band edges, so such a state could pin the Fermi level sooner. A hole or an electron in a wide orbital that is made of a band's own states is taken to move with that band's edge from r²SCAN to HSE06. The formation energies above include that change, which is 1.35 eV for O on Ga (+), 0.67 eV for the Ga vacancy (2−, spin 1/2), 0.52 eV for Ag on O (−), 0.52 eV for Ga on O (3−) and 0.52 eV for Ga on O (2−, spin 1/2)."]}, "run_times": {"this_property": ["Our DFT code, r²SCAN single point (4 atoms, 256 k-points): 5 s on 4 vCPUs (AMD EPYC).", "Our DFT code, HSE06 single point with band energies (4 atoms, 432 k-points, bands at 1 k-point): 19 s on 16 vCPUs (AMD EPYC).", "Our DFT code, r²SCAN single point with band energies (4 atoms, 400 k-points, bands at 4 k-points): 6 s on 4 vCPUs (AMD EPYC).", "Our DFT code, r²SCAN DFPT Γ-point phonons, permittivity and Born charges with their ground state (4 atoms, 432 k-points, further k-points of its own for the field's response): 28 s on 4 vCPUs (AMD EPYC).", "pydefect, finite-size charge corrections, 113 runs: 2 to 6 s each on 4 vCPUs, summing to 4.1 min.", "Its runs, timed or not, include those on the perfect crystal, and any on an element, but not those behind its hull of competing phases."]}}